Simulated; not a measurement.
{"formula": "LaNdCu2O4", "space_group": "P-3m1", "property": "relaxed structure and formation energy", "method": {"name": "r²SCAN", "program": "our DFT code", "known_error": "On compounds of trivalent lanthanides with 4f in the core in our tests, it missed measured volumes by 1.5% and five formation enthalpies by 0.1 eV per atom on average. Its competing phases and elements may have used any of our builds. Put on one zero, their energies agreed within 0.13 meV per atom in nine of ten, but about one magnetic run in fifty ended in another state."}, "notes": ["A learned potential took the relaxation's first steps, and DFT finished it. No distortion of lower symmetry was looked for, except any that an order of spins or orbitals brings, so the crystal may be unstable against one.", "The hull is built from a list of measured and predicted phases of these elements, in the same method. Most of those were relaxed by a learned potential and then loosely by DFT, which in a few left the potential's cell as it was.", "A label such as O1 counts that element's sites, in the structure's order.", "Our list of phases has no other structure of this formula, so none was compared.", "Nd is calculated as trivalent, with its 4f electrons held in the core, so their moment and levels are left out. Its PAW file is pslibrary's, regenerated with an added f projector that was set by agreement with VASP.", "Holding 4f in the core leaves false steps in formation energy from one lanthanide to the next. In our tests against measurement, and relative to La₂O₃, the sesquioxides in plain r²SCAN are bound too weakly by 0.4 eV for each Pr, 0.25 for Nd and 0.1 for Sm, and too strongly by up to 0.1 for Tb to Er and 0.2 for Tm. Gd's and Lu's, with 4f in the valence, are 0.15 and 0.2 too weak on that scale. The steps are smaller in alloys. The energy above the hull mostly cancels these steps. r²SCAN binds monovalent Cu in oxides too weakly against divalent Cu and the metal, by about 0.1 eV for each Cu atom in our test against measurement. So it makes Cu₂O unstable against CuO and Cu, though the real one is stable. A frozen 4f shell overstates the lanthanides' contraction. In our r²SCAN tests against measured cells, insulators' volumes were typically 2% too large with Pr or Nd and 1 to 2% too small with Dy to Tm, against 0.5% too large with Y, La or Lu.", "r²SCAN puts Cu's and Ag's filled d levels too high, so such a compound's gap is typically 0.8 to 1.5 eV too narrow, and can close."], "structure": {"cell": {"a": 3.799, "c": 11.303}, "sites": [["La", "1a", 0, 0, 0], ["Nd", "1b", 0, 0, 0.5], ["Cu", "2d", "1/3", "2/3", 0.2519], ["O", "2d", "1/3", "2/3", 0.0929], ["O", "2d", "1/3", "2/3", 0.4107]], "relaxed_in": "r²SCAN", "before_relaxation": {"source": "a calculated one from the Open Quantum Materials Database", "space_group": "P-3m1", "cell": {"a": 3.746, "c": 11.417}, "sites": [["La", "1a", 0, 0, 0], ["Nd", "1b", 0, 0, 0.5], ["Cu", "2d", "1/3", "2/3", 0.2517], ["O", "2d", "1/3", "2/3", 0.0937], ["O", "2d", "1/3", "2/3", 0.4096]]}}, "values": {"formation_energy_eV_per_atom": -2.463, "energy_above_hull_meV_per_atom": 31, "band_gap_eV": 2.7, "gap_is_direct": false, "least_direct_gap_eV": 2.75, "density_g_per_cm3": 5.57, "volume_Å3_per_atom": 17.66, "magnetic_order_without_4f_moments": "none", "dimensions_of_bonding": 3, "is_polar": false, "nearest_neighbours_Å": {"Cu–O": 1.8, "Nd–O": 2.41, "La–O": 2.43}, "neighbours": {"La": "6 O at 2.43 Å [LaO₆ octahedron, angles 77 to 103°]", "Nd": "6 O at 2.41 Å", "Cu": "2 O at 1.80 Å (180° apart)", "O1": "1 Cu at 1.80 Å and 3 La at 2.43 Å", "O2": "1 Cu at 1.80 Å and 3 Nd at 2.41 Å"}, "shortest_distances_of_other_pairs_Å": {"Nd–Cu": 3.56, "La–Cu": 3.59, "La–La": 3.8, "Nd–Nd": 3.8, "Cu–Cu": 3.8}, "lowest_mixture_of_other_formulas": [{"formula": "La2CuO4", "space_group": "I4/mmm", "share_of_atoms": 0.438, "formation_energy_eV_per_atom": -2.874, "structure_is_from": "the Materials Project"}, {"formula": "Nd2CuO4", "space_group": "I4/mmm", "share_of_atoms": 0.438, "formation_energy_eV_per_atom": -2.826, "structure_is_from": "the Materials Project"}, {"formula": "Cu", "share_of_atoms": 0.125}], "energy_above_that_mixture_meV_per_atom": 31}, "notes_on_the_results": {"notes": ["Through its 6 O, La shares edges with 6 La. Through its 6 O, Nd shares edges with 6 Nd. That count leaves out Cu.", "The formation energy is relative to double hcp La, double hcp Nd, fcc Cu and O₂ molecules.", "The relaxed crystal is itself among the listed phases, one from OQMD.", "No moments survive from a start with parallel spins.", "The band gap is indirect, from K to M. The least direct gap lies at M."]}, "run_times": {"relaxation_and_ground_state": ["The learned potential PET-OMat, first guess at the structure, which DFT may not use (8 atoms): 7 s on 4 vCPUs (AMD EPYC).", "Our DFT code, r²SCAN single point, 2 runs (8 atoms): 9 s (72 k-points, spin-polarised) and 18 s (400 k-points) on 4 vCPUs (Intel Xeon).", "Our DFT code, r²SCAN relaxation (8 atoms, 72 k-points, 5 steps): 14 s on 4 vCPUs (Intel Xeon).", "Our DFT code, r²SCAN single point with band energies, 3 runs (8 atoms, 72 k-points): from 10 s (bands at 37 k-points) to 19 s (bands at 42 k-points) on 4 vCPUs (Intel Xeon), summing to 45 s.", "Together these used 6.2 vCPU-minutes."]}}